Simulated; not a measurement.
{"formula": "LaGaF6", "space_group": "Fm-3m", "property": "relaxed structure and formation energy", "method": {"name": "r²SCAN", "program": "dft", "known_error": "On oxides and halides in our tests, it missed measured formation enthalpies by 0.07 eV per atom and volumes by 1% on average. Its competing phases and elements may have used any of our builds. Put on one zero, their energies agreed within 0.13 meV per atom in nine of ten, but about one magnetic run in fifty ended in another state."}, "notes": ["A learned potential took the relaxation's first steps, and DFT finished it. No distortion of lower symmetry was looked for, except any that an order of spins or orbitals brings, so the crystal may be unstable against one.", "The hull is built from a list of measured and predicted phases of these elements, in the same method. Most of those were relaxed by a learned potential and then loosely by DFT, which in a few left the potential's cell as it was.", "The formation energy is relative to double hcp La, α-Ga and F₂ molecules.", "Our list of phases has no other structure of this formula, so none was compared.", "The gap of a halide in r²SCAN is typically 25 to 35% too narrow, by our tests."], "values": {"formation_energy_eV_per_atom": -3.624, "energy_above_hull_meV_per_atom": 82, "cohesive_energy_eV_per_atom": 5.13, "band_gap_eV": 7.38, "gap_is_direct": true, "least_direct_gap_eV": 7.38, "density_g_per_cm3": 3.57, "volume_Å3_per_atom": 18.78, "magnetic_order": "none", "dimensions_of_bonding": 3, "is_polar": false, "nearest_neighbours_Å": {"Ga–F": 1.89, "La–F": 2.33}, "neighbours": {"La": "6 F at 2.33 Å [LaF₆ octahedron]", "Ga": "6 F at 1.89 Å [GaF₆ octahedron]", "F": "1 Ga at 1.89 Å and 1 La at 2.33 Å"}, "lowest_mixture_of_other_formulas": [{"formula": "GaF3", "space_group": "R-3c", "share_of_atoms": 0.5, "formation_energy_eV_per_atom": -2.903, "structure_is_from": "the Materials Project"}, {"formula": "LaF3", "space_group": "P-3c1", "share_of_atoms": 0.5, "formation_energy_eV_per_atom": -4.508, "structure_is_from": "the Materials Project"}], "energy_above_that_mixture_meV_per_atom": 82}, "structure": {"cell": {"a": 8.439}, "sites": [["La", "4a", 0, 0, 0], ["Ga", "4b", 0.5, 0.5, 0.5], ["F", "24e", 0.2761, 0, 0]], "relaxed_in": "r²SCAN", "before_relaxation": {"source": "a calculated one from the Alexandria database", "space_group": "Fm-3m", "cell": {"a": 8.5}, "sites": [["La", "4a", 0, 0, 0], ["Ga", "4b", 0.5, 0.5, 0.5], ["F", "24e", 0.2742, 0, 0]]}}, "notes_on_the_results": {"notes": ["Through its 6 F, La shares corners with 6 Ga. Through its 6 F, Ga shares corners with 6 La.", "No moments survive from a start with parallel spins.", "The band gap is direct, at Γ."]}, "run_times": {"relaxation_and_ground_state": ["The learned potential PET-MAD, first guess at the structure, which DFT may not use (8 atoms): 21 s on 4 vCPUs (AMD EPYC).", "r²SCAN single point, 2 runs (8 atoms): 7 s (7×7×7 k-mesh) and 9 s (4×4×4 k-mesh, spin-polarised) on 4 vCPUs (AMD EPYC).", "r²SCAN relaxation (8 atoms, 4×4×4 k-mesh, 5 steps): 8 s on 4 vCPUs (AMD EPYC).", "r²SCAN single point with band energies, 2 runs (8 atoms, 4×4×4 k-mesh): 5 s (bands at 2 k-points) and 7 s (bands at 32 k-points) on 4 vCPUs (AMD EPYC).", "Together these used 3.8 vCPU-minutes."]}}